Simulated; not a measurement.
{"title": "Electromigration: the electrons' wind on Zr as it jumps into a vacancy of Al3Zr (L12)", "method": "Plane-wave PAW DFT, at 570 eV with a Fermi–Dirac smearing of 0.1 eV and no spin–orbit coupling, in a cell of 128 sites at the cold lattice. r²SCAN relaxed this named jump's ends, from shaken starts, and its path, by a nudged elastic band of five images that also tried three routes to the side, and searched its start and top for lower electronic states. Other routes through the crystal weren't searched here. On a spline through that band, and with no further relaxation, 25 images gave self-consistent Hamiltonians on 4×4×4 k-points, which the program projected on s, p and d orbitals on 2×2×2. The highest energy is that of a parabola through the top three. The wind is from our own script, and not from that program. It sets each Hamiltonian into the infinite crystal, solves for the scattered waves at the Fermi level (broadened by 0.06 eV) to all orders, fills them as a current would with one relaxation time for all, and sums their work on the atom and its yielding neighbours. Between images it interpolates the Hamiltonians by a cubic, and takes more points of that wherever the force peaks. PBEsol, RPBE and LAK take the same path, scaled to each one's own volume of the crystal, and start from the same spin state. This is a jump in the bulk, whereas atoms in a thin line mostly move along its boundaries and faces. LAK's energies aren't given.", "our tests": "From cells of 64 sites to ones of 108 or 125, r²SCAN's K changed by 1 to 11% for the own atoms of Al, Cu and Mo, by 9 µΩ·cm (over half of a value near zero) for Rh's, and by 40% for Ni in NiAl. From about 100 sites to twice as many, it changed by 7% for that jump and by 4% for one of Al in CuAl2. Twice as many images changed it by 2% or less for Mn in Cu and Nb in Al3Nb, by 3 and 12 µΩ·cm (17% and nearly all, of values near zero) for Ir in IrAl and Rh in RhSi, and by 6 to 48% for Co in Cu, Rh, Ir, W and Co2Si, whose electronic state seems to switch on the way. A band of 11 images changed it by at most 5% in five crooked jumps, and twice the broadening raised Mo's by 11%. On unrelaxed jumps in PBEsol, a rough second route through the program's own linear response gave the force at the top within about 15% in Cu and Al and 35% in Mo. The single relaxation time is untested, and matters most where electrons and holes nearly cancel.", "lab check": "This method missed its lab check. Against 14 firmly measured effective charges times resistivities, nearly all in noble or simple metals, the main method had the wrong sign in 1 (sodium, whose cold cell distorted), and erred by a factor of 1.7 on average, with a wrong sign counted as tenfold. Against 14 less certain ones it had the wrong sign in 4, and the factor was 3.3. In transition metals its sign was wrong in 3 of 4. Most measurements include the direct force, and laboratories differ severalfold. We found none for Ru, Mo, Rh, Ir, W or a compound.", "host": {"formula": "Al3Zr", "structure": "L12", "space group": "Pm-3m (221)", "a, b and c in r²SCAN, Å": [4.087, 4.087, 4.087]}, "jump": {"sites": "from the Zr site to another", "length, Å": 4.09, "in units of a, b and c": [1.0, 0.0, 0.0], "its path, in r²SCAN": "With its copies this jump leads through the whole crystal. The path bends 1.4 Å off the straight line. It passes through a well 0.1 eV deep, which may be only the spline's, as the band's own images don't show it."}, "result": {"about": "K is the current's work over the whole jump, divided by the jump's length, the charge e and the current density. It's negative where the atom is pushed along the electrons' flow, towards the anode, and K over the metal's resistivity is the wind's part of this jump's effective charge Z*. The field's direct force isn't in it. An element's measured Z* combines all the jumps that carry it through the crystal, and a solute's also has the flow of vacancies around it.", "the wind's coefficient K, in µΩ·cm, for a current along the jump": {"r²SCAN": -426, "PBEsol": -464, "RPBE": -461, "LAK": -424}, "K with the Fermi level 0.05 eV lower and higher, in r²SCAN": [-419, -431], "direction": "As calculated, with the current along the jump, the wind pushes it along the electrons' flow in each method, and their range is 9% of their mean. K's real sign may be the opposite, since this method often had the wrong sign against the few, uncertain measurements in transition metals. This record's doubts may reach the sign too.", "the size of its mean force at 10 MA/cm², in r²SCAN, eV/µm": 0.43, "the highest energy over the start, with no current, eV": {"r²SCAN": 5.4, "PBEsol": 5.46, "RPBE": 4.94}, "rates": {"about": "The common logarithm of (kT/h) exp(−E/kT), per second, for this jump once the vacancy is there, with the highest energy as E. The prefactor is assumed, so it may be a power of ten or two off. In our tests, larger cells changed such barriers by up to 7%, or by up to about 2.5 powers of ten at 105 °C.", "105 °C": {"r²SCAN": -59.1, "PBEsol": -59.9, "RPBE": -52.9}, "400 °C": {"r²SCAN": -27.3, "PBEsol": -27.7, "RPBE": -23.8}}}, "along the path, in r²SCAN": {"the atom's progress along the jump at each image, Å": [0.0, 0.0, 0.02, 0.06, 0.15, 0.28, 0.44, 0.65, 0.88, 1.15, 1.43, 1.72, 2.03, 2.33, 2.64, 2.93, 3.21, 3.46, 3.68, 3.85, 3.96, 4.03, 4.07, 4.09, 4.09], "energy at each image, eV": [0.0, 0.22, 0.74, 1.4, 2.13, 2.95, 3.86, 4.67, 5.17, 5.36, 5.37, 5.29, 5.23, 5.26, 5.35, 5.39, 5.23, 4.72, 3.85, 2.98, 2.31, 1.66, 0.94, 0.29, 0.0], "K in each stretch between images, µΩ·cm (none where the atom advances under 0.08 Å, though the work there counts in the whole)": [null, null, null, -53, -117, -203, -246, -352, -547, -608, -628, -680, -587, -612, -599, -525, -322, -213, -187, -116, null, null, null, null], "its nearest atoms in r²SCAN, Å": {"at the start": ["4 Al at 2.88", "4 Al at 2.89", "4 Al at 2.90"], "at the top": ["1 Al at 2.63", "1 Al at 2.68", "1 Al at 2.70", "1 Al at 2.72", "1 Al at 2.85", "1 Al at 3.06"]}, "the whole defect's resistivity, µΩ·cm per at.%": {"by our script, with Ziman's formula, along the jump": {"at the start": 11.6, "at the middle image": 37.8}, "at the start, as a mean over directions": {"by that formula": 11.6, "by the program's own solver, in r²SCAN": 10.2}}}, "doubts": ["Some of these results are doubtful; see the notes after them."], "series": ["The electrons' wind on the host atoms in conductors for wiring"], "structures, in r²SCAN": {"crystal": {"primitive vectors, Å": [[4.0868, 0.0, 0.0], [0.0, 4.0868, 0.0], [0.0, 0.0, 4.0868]], "atoms, Å": ["Zr 0 0 0", "Al 0 2.0434 2.0434", "Al 2.0434 0 2.0434", "Al 2.0434 2.0434 0"], "supercell, in primitive vectors": [[2, 2, 2], [-2, 2, -2], [-2, -2, 2]]}, "the jump's two sites, Å": [[0.0, 0.0, 0.0], [4.0868, 0.0, 0.0]], "the atom and its nearest at the start, from its first site": ["Zr -0.004 0.001 0", "Al 0.008 2.034 2.035", "Al 0.01 2.034 -2.034", "Al 0.007 -2.034 2.033", "Al 0.008 -2.034 -2.034", "Al -2.04 0 2.047", "Al -2.04 2.048 0", "Al -2.039 -2.047 0", "Al -2.039 0.001 -2.047", "Al 2.104 0.002 1.986", "Al 2.105 1.985 0", "Al 2.104 0 -1.985", "Al 2.104 -1.985 -0.001", "Zr -4.085 0 0", "Zr 0.003 0 4.084", "Zr 0.004 4.084 0", "Zr 0.005 0 -4.085", "Zr 0.004 -4.085 0.001"], "the atom and its nearest at the top, from its first site": ["Zr 1.291 0.145 1.128", "Al 2.194 2.239 -0.188", "Al -0.129 2.175 2.152", "Al 2.026 -1.873 2.756", "Al 2.115 -2.17 -0.05", "Al -0.304 -2.082 1.92", "Al 2.102 -0.002 -1.823", "Al 3.914 1.874 1.864", "Zr 0.048 -0.126 4.148", "Al -1.912 0.036 1.948", "Al 1.998 1.99 3.898", "Al 4.308 -1.955 1.798", "Al 0.024 1.961 -1.947", "Al -1.949 1.979 -0.004", "Al 0.011 -1.98 -1.961", "Zr 3.97 -0.111 4.055", "Al 2.05 4.102 2.015", "Al -2.028 -2.014 -0.083", "Zr 0.013 4.119 -0.001", "Al -1.968 -0.002 -1.981"]}, "notes_on_the_results": {"doubts": ["Even the cell's outer half moves by 0.07 Å (rms), so the strain fills the cell. ", "Another atom moves 2.1 Å from its site on the way."]}, "run_times": ["r²SCAN relaxation of the perfect crystal (4 atoms): 8 s on 8 vCPUs (AMD EPYC).", "r²SCAN relaxations and nudged elastic band in the DFT code (127 atoms): 10,007 s on 16 vCPUs (Intel Xeon 6975P-C).", "r²SCAN single points along a jump, with their models in local orbitals, in the DFT code (127 atoms): 9,233 s on 32 vCPUs (AMD EPYC).", "PBEsol stresses of the perfect crystal, for its volume, in the DFT code (4 atoms): 16 s on 8 vCPUs (AMD EPYC).", "PBEsol single points along a jump, with their models in local orbitals, in the DFT code (127 atoms): 12,819 s on 32 vCPUs (AMD EPYC 9755).", "RPBE stresses of the perfect crystal, for its volume, in the DFT code (4 atoms): 15 s on 8 vCPUs (AMD EPYC).", "RPBE single points along a jump, with their models in local orbitals, in the DFT code (127 atoms): 14,835 s on 32 vCPUs (AMD EPYC 9755).", "LAK stresses of the perfect crystal, for its volume, in the DFT code (4 atoms): 13 s on 8 vCPUs (AMD EPYC).", "LAK single points along a jump, with their models in local orbitals, in the DFT code (127 atoms): 22,066 s on 32 vCPUs (Intel Xeon).", "r²SCAN residual resistivity in the DFT code (127 atoms): 285 s on 16 vCPUs (AMD EPYC 9755)."]}